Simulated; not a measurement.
{"title": "B in place of Al, by its depth in AlAs(110)", "sort": "surface segregation", "process": "epitaxy on AlAs from the vapour, or its doping, pretreatment or contamination", "equation": "B (deep) + Al (shallow) → B (shallow) + Al (deep)", "surface": "AlAs(110): unreconstructed, and the face of cleavage rather than the usual one of growth. It is clean.", "series": [{"series": "surface segregation, as the dopant changes (its sublattice: cation sites; crystal: AlAs; face: (110); cover: none)", "what_changes": "the dopant", "here": "B"}, {"series": "surface segregation, as the crystal changes (dopant: B; its sublattice: cation sites; face: (110); cover: none)", "what_changes": "the crystal", "here": "AlAs"}], "method": {"slab": "The slab has 9 atomic layers, and was built at the bulk's r²SCAN+rVV10 lattice constants. Its lowest layer is held, as is the underside's ending of H. The top's reconstruction and cover were chosen, and weren't tested against others. The dopant was relaxed from the lattice's sites. No other form, such as an interstitial, was searched for. For this record DFT relaxed all but the 24 held atoms of the slab's 120 (Al₅₃BAs₅₄H₁₂), in a periodic cell of 12.02 by 11.33 Å at 90° (1.36 nm²) that is 30 Å high.", "dft": "Plane-wave PAW DFT in our DFT code, with a cutoff of 510 eV (around which the plane waves fade out), a 2×2 mesh of k-points shifted from Γ by 0.5 and 0.5 of a step, Gaussian smearing of 0.02 eV and a dipole correction. Structures were converged on r²SCAN+rVV10's own forces, to 0.03 eV/Å unless a doubt says otherwise, by our optimiser, in which a learned potential only chooses the next point. Each energy is then a single point with a search for lower electronic states, magnetic ones included. The values in HSE06-D3(BJ), rev-vdW-DF2, RPBE and ωB97M-V are such single points on r²SCAN+rVV10's structures, and not those methods' own minima or saddles. RPBE has no dispersion term, so can put a state that dispersion binds, as it does a large adsorbed molecule, far too high.", "search": "Each slab was relaxed by DFT from the built lattice, with no search for rebuilt forms, so a lower form may exist."}, "known_errors": ["This sort of step missed our check against measurements. Against 6 measured segregation enthalpies on Si(001) and Ge(001), r²SCAN+rVV10 was off by 0.29 eV on average (53% of their mean size), and too low in 4. On the same structures the error was 0.30 eV (53%) in HSE06-D3(BJ), 0.26 eV (47%) in rev-vdW-DF2, 0.28 eV (51%) in RPBE. Of 9 differences over 0.3 eV between those cases, r²SCAN+rVV10 had the right sign in 8, and was off by 0.39 eV (72%) on average. The references are all one laboratory's, from growth that may not have reached equilibrium, and no compound was checked.", "On our structures, mostly of non-metals, VASP's single points repeated 133 of r²SCAN+rVV10's barriers to 0.008 eV on average (1% of their mean size), and 159 reaction energies to 0.012 eV (1%). A finer k-mesh moved such values by under 0.01 eV on average (under 1%), and by 0.17 eV at most.", "Segregation energies can depend more on the k-mesh than that average, where the dopant gives a carrier. A dopant can also give its carrier to the surface's own states, and its energy then needn't have levelled off by the deep reference's layer.", "Energies are electronic ones, extrapolated to no smearing, with no zero-point, thermal or entropy terms and no spin–orbit coupling. They hold for this slab and coverage, and the slab's size wasn't varied for this case."], "values": [{"quantity": "segregation energy to the top atomic layer", "definition": "The neutral slab's energy with the B atom there, less that with it in the sixth atomic layer, so it's negative where the shallower site is favoured. There is one B atom to 136 Å² of the face, so neither state is the dilute bulk's.", "eV": {"r²SCAN+rVV10": -0.34, "HSE06-D3(BJ)": -0.32, "rev-vdW-DF2": -0.25, "RPBE": -0.26, "ωB97M-V": -0.32}, "agreement": "The slab's 4 methods with dispersion agree on the sign, and span 0.09 eV, or 26% of r²SCAN+rVV10's value. RPBE, without dispersion, has the same sign as r²SCAN+rVV10."}, {"quantity": "segregation energy to the second atomic layer", "definition": "As for the value before, at this site.", "eV": {"r²SCAN+rVV10": -0.05, "HSE06-D3(BJ)": -0.08, "rev-vdW-DF2": -0.05, "RPBE": -0.02, "ωB97M-V": -0.06}, "agreement": "The slab's 4 methods with dispersion agree on the sign, and span 0.03 eV."}, {"quantity": "segregation energy to the third atomic layer", "definition": "As for the value before, at this site.", "eV": {"r²SCAN+rVV10": -0.04, "HSE06-D3(BJ)": -0.04, "rev-vdW-DF2": -0.06, "RPBE": -0.07, "ωB97M-V": -0.04}, "agreement": "The slab's 4 methods with dispersion agree on the sign, and span 0.02 eV. RPBE, without dispersion, has the same sign as r²SCAN+rVV10."}, {"quantity": "segregation energy to the fourth atomic layer", "definition": "As for the value before, at this site.", "eV": {"r²SCAN+rVV10": -0.03, "HSE06-D3(BJ)": -0.03, "rev-vdW-DF2": -0.03, "RPBE": -0.02, "ωB97M-V": -0.03}, "agreement": "The slab's 4 methods with dispersion agree on the sign, and span 0.00 eV."}], "states": {"about": "All of these are r²SCAN+rVV10's, unless a key names another method. An atom's number is its place in the cell, and a bonded neighbour is any atom within about 1.3 times the sum of the covalent radii, which at a saddle can be a mere contact. A slab's gap and edges are those of the whole thin slab at its k-points, surface states and underside included, so they aren't the material's own. Those points omit Γ, so they can overstate even the slab's gap, and serve only to compare states. The dipole is the whole cell's, and is positive where its positive end is on top.", "each": [{"state": "B in the top atomic layer", "formula": "Al₅₃BAs₅₄H₁₂", "forms_relaxed_by_dft": 1, "bonded_neighbours_Å": {"B8": "As20 2.04, As5 2.08, As4 2.08"}, "bader_charges_e": {"B8": 0.16}, "gap_eV": {"r²SCAN+rVV10": 1.63, "HSE06-D3(BJ)": 1.98}, "band_edges_from_the_vacuum_eV": {"r²SCAN+rVV10": {"highest_filled": -5.76, "lowest_empty": -4.14}, "HSE06-D3(BJ)": {"highest_filled": -5.96, "lowest_empty": -3.97}}, "dipole_e_Å": 0.0, "positions_Å": "As4 2.32 4.27 23.34; As5 5.69 4.27 23.34; B8 4.01 5.26 22.63; As20 4.01 6.89 21.41"}, {"state": "B in the second atomic layer", "formula": "Al₅₃BAs₅₄H₁₂", "forms_relaxed_by_dft": 1, "bonded_neighbours_Å": {"B16": "As4 2.13, As28 2.16, As13 2.17, As14 2.17"}, "bader_charges_e": {"B16": 0.26}, "gap_eV": {"r²SCAN+rVV10": 1.76, "HSE06-D3(BJ)": 2.1}, "band_edges_from_the_vacuum_eV": {"r²SCAN+rVV10": {"highest_filled": -5.7, "lowest_empty": -3.93}, "HSE06-D3(BJ)": {"highest_filled": -5.88, "lowest_empty": -3.78}}, "dipole_e_Å": 0.05, "positions_Å": "As4 2.00 3.73 23.07; As13 0.21 1.52 21.20; As14 3.79 1.52 21.20; B16 2.00 2.74 21.19; As28 2.00 4.02 19.45"}, {"state": "B in the third atomic layer", "formula": "Al₅₃BAs₅₄H₁₂", "forms_relaxed_by_dft": 1, "bonded_neighbours_Å": {"B32": "As44 2.15, As20 2.16, As28 2.18, As29 2.18"}, "bader_charges_e": {"B32": 0.27}, "gap_eV": {"r²SCAN+rVV10": 1.72, "HSE06-D3(BJ)": 2.06}, "band_edges_from_the_vacuum_eV": {"r²SCAN+rVV10": {"highest_filled": -5.74, "lowest_empty": -4.02}, "HSE06-D3(BJ)": {"highest_filled": -5.92, "lowest_empty": -3.86}}, "dipole_e_Å": 0.03, "positions_Å": "As20 4.01 6.88 20.96; As28 2.23 4.34 19.28; As29 5.79 4.34 19.28; B32 4.01 5.60 19.22; As44 4.01 6.85 17.47"}, {"state": "B in the fourth atomic layer", "formula": "Al₅₃BAs₅₄H₁₂", "forms_relaxed_by_dft": 1, "bonded_neighbours_Å": {"B40": "As28 2.16, As52 2.17, As38 2.17, As37 2.17"}, "bader_charges_e": {"B40": 0.28}, "gap_eV": {"r²SCAN+rVV10": 1.73, "HSE06-D3(BJ)": 2.07}, "band_edges_from_the_vacuum_eV": {"r²SCAN+rVV10": {"highest_filled": -5.72, "lowest_empty": -3.98}, "HSE06-D3(BJ)": {"highest_filled": -5.9, "lowest_empty": -3.83}}, "dipole_e_Å": 0.05, "positions_Å": "As28 2.00 4.00 19.04; As37 0.22 1.52 17.25; As38 3.78 1.52 17.25; B40 2.00 2.77 17.26; As52 2.00 4.02 15.49"}, {"state": "B in the sixth atomic layer", "formula": "Al₅₃BAs₅₄H₁₂", "forms_relaxed_by_dft": 1, "bonded_neighbours_Å": {"B64": "As52 2.17, As76 2.17, As61 2.18, As62 2.18"}, "bader_charges_e": {"B64": 0.28}, "gap_eV": {"r²SCAN+rVV10": 1.73, "HSE06-D3(BJ)": 2.07}, "band_edges_from_the_vacuum_eV": {"r²SCAN+rVV10": {"highest_filled": -5.72, "lowest_empty": -3.99}, "HSE06-D3(BJ)": {"highest_filled": -5.91, "lowest_empty": -3.84}}, "dipole_e_Å": 0.05, "positions_Å": "As52 2.00 4.02 15.01; As61 0.22 1.52 13.26; As62 3.78 1.52 13.26; B64 2.00 2.76 13.24; As76 2.00 4.02 11.47"}]}, "run_times": ["r²SCAN+rVV10 relaxation in our DFT code, with the learned potential PET-MAD choosing the steps, 5 runs (120 atoms): 115 to 260 s each on 16 vCPUs (AMD EPYC, Intel Xeon).", "r²SCAN+rVV10 single point in our DFT code, with a search for lower electronic states, 5 runs (120 atoms): 166 to 273 s each on 16 vCPUs (AMD EPYC, Intel Xeon).", "rev-vdW-DF2 single point in our DFT code, with a search for lower electronic states, 5 runs (120 atoms): 93 to 286 s each on 16 vCPUs (AMD EPYC, Intel Xeon).", "RPBE single point in our DFT code, with a search for lower electronic states, 5 runs (120 atoms): 113 to 317 s each on 16 vCPUs (AMD EPYC, Intel Xeon).", "HSE06-D3(BJ) single point in our DFT code, with a search for lower electronic states, 5 runs (120 atoms): 925 to 1,538 s each on 16 vCPUs (AMD EPYC, Intel Xeon).", "a run of our DFT code that needed more memory, 5 runs (120 atoms): 1,108 to 1,836 s each on 16 vCPUs (AMD EPYC, Intel Xeon).", "ωB97M-V single point in our DFT code, with a search for lower electronic states, 4 runs (120 atoms): 1,822 to 4,321 s each on 32 vCPUs (AMD EPYC, Intel Xeon).", "ωB97M-V single point in our DFT code, with a search for lower electronic states (120 atoms): 85 s on one H100."]}